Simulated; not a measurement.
{"formula": "K5GaI6", "space_group": "C2/m", "property": "Bader charges", "method": {"name": "r²SCAN+rVV10, with Bader's analysis of the density", "program": "our DFT code", "known_error": "In our tests on over 100 crystals, our DFT code's and VASP's mean charges of an element differed by 0.01 e in the median, and by about 0.3 e at most, in perchlorates, where our DFT code's match a calculation with all the electrons."}, "notes": ["A Bader charge is not an oxidation state: in a salt it's usually smaller, and in an alloy it also counts how the atoms share the space.", "Our own script averages the atoms' charges, and gives any maximum of the density on a bond between two like atoms of a non-metal or metalloid to those atoms.", "The values leave out spin–orbit coupling.", "The remaining notes are on the crystal's structure and ground state.", "The gap of a halide in r²SCAN+rVV10 is typically 25 to 35% too narrow, by our tests."], "values": {"mean_charges_e": {"K": 0.82, "Ga": 0.59, "I": -0.78}, "mean_basin_volumes_Å3": {"K": 22.7, "Ga": 26.7, "I": 59.9}}, "structure": {"cell": {"a": 8.49, "b": 14.705, "c": 8.49, "beta": 109.49}, "sites": [["K", "2a", 0, 0, 0], ["K", "4g", 0, 0.3311, 0], ["K", "4h", 0, 0.166, 0.5], ["Ga", "2d", 0, 0.5, 0.5], ["I", "4i", 0.2586, 0, 0.7446], ["I", "8j", 0.2429, 0.3381, 0.7436]], "relaxed_in": "r²SCAN+rVV10", "starting_structure": "a calculated one from the Alexandria database"}, "ground_state": {"method": "r²SCAN+rVV10", "program": "our DFT code", "energy_above_hull_meV_per_atom": 39, "magnetic_order": "none"}, "run_times": {"this_property": ["Our DFT code, r²SCAN+rVV10 single point with Bader charges (12 atoms, 84 k-points): 20 s on 16 vCPUs (Intel Xeon)."]}}